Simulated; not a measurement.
{"formula": "SrLa5P6", "space_group": "C2/m", "property": "electric field gradients and quadrupole couplings", "method": {"name": "r²SCAN+rVV10", "program": "dft", "known_error": "In our tests on 74 crystals, 83 quadrupole couplings of various elements lay typically 10% from the measured ones, and within 25% four times in five, though small ones can be far off."}, "notes": ["The gradients are for atoms at rest. Vzz is the tensor's principal value of largest size. A coupling is the size of eQVzz/h, for the isotope's tabulated quadrupole moment Q (Stone, IAEA, INDC(NDS)-0833, 2021). A site's number counts its element's sites in the structure's order."], "caution": "Some of these results are doubtful; see the notes after them.", "values": {"sites": {"Sr": {"Vzz_1e21_V_per_m2": 0.24, "asymmetry": 0.35, "isotope": "87Sr", "quadrupole_coupling_size_MHz": 1.74, "highest_NQR_line_MHz": 0.287}, "La1": {"Vzz_1e21_V_per_m2": -4.32, "asymmetry": 0.61, "Vzz_axis": "towards a neighbouring P", "isotope": "139La", "quadrupole_coupling_size_MHz": 21.5, "highest_NQR_line_MHz": 4.43}, "La2": {"Vzz_1e21_V_per_m2": -1.17, "asymmetry": 0.03, "Vzz_axis": "at 52° to its shortest bond (to P)", "isotope": "139La", "quadrupole_coupling_size_MHz": 5.82, "highest_NQR_line_MHz": 1.25}, "La3": {"Vzz_1e21_V_per_m2": 2.47, "asymmetry": 0.17, "Vzz_axis": "at 80° to its shortest bond (to P)", "isotope": "139La", "quadrupole_coupling_size_MHz": 12.3, "highest_NQR_line_MHz": 2.62}, "P1": {"Vzz_1e21_V_per_m2": 0.35, "asymmetry": 0.71}, "P2": {"Vzz_1e21_V_per_m2": -0.3, "asymmetry": 0.72}}}, "structure": {"cell": {"a": 7.433, "b": 12.881, "c": 7.424, "beta": 109.5}, "sites": [["Sr", "2a", 0, 0, 0], ["La", "2d", 0, 0.5, 0.5], ["La", "4g", 0, 0.333, 0], ["La", "4h", 0, 0.1652, 0.5], ["P", "4i", 0.2572, 0, 0.7456], ["P", "8j", 0.2441, 0.3289, 0.7461]], "relaxed_in": "r²SCAN+rVV10", "starting_structure": "a calculated one from the Alexandria database"}, "ground_state": {"method": "r²SCAN+rVV10", "program": "dft", "energy_above_hull_meV_per_atom": 59, "magnetic_order": "none"}, "notes_on_the_results": {"notes": ["At Sr, P1 and P2, a coarser mesh of k-points may change the gradient by up to a quarter, or by 0.04 × 10²¹ V/m² where it is small."]}, "run_times": {"this_property": ["r²SCAN+rVV10 single point with electric field gradients, 2 runs (12 atoms): 13 s (288 k-points) and 27 s (576 k-points) on 16 vCPUs (AMD EPYC)."]}}